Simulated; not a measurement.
{"formula": "K3Bi2V3O12", "space_group": "C2/c", "property": "electric field gradients and quadrupole couplings", "method": {"name": "r²SCAN", "program": "dft", "known_error": "In our tests on 74 crystals, 83 quadrupole couplings of various elements lay typically 10% from the measured ones, and within 25% four times in five, though small ones can be far off."}, "notes": ["The gradients are for atoms at rest. Vzz is the tensor's principal value of largest size. A coupling is the size of eQVzz/h, for the isotope's tabulated quadrupole moment Q (Stone, IAEA, INDC(NDS)-0833, 2021, and for Bi arXiv:2503.19488). A site's number counts its element's sites in the structure's order. The gradients are calculated with harder PAW data than usual, which can change the gradients at elements other than Bi by about a tenth.", "Spin–orbit coupling is left out, which can move the gradients at and beside Bi. In our tests it moved some heavy elements' by next to nothing, and Bi's in Bi₂Se₃ by over half.", "The remaining notes are on the crystal's structure and ground state.", "With spin–orbit coupling a gap in r²SCAN is usually too narrow, so it needn't be nearer the real one than the gap without."], "caution": "Some of these results are doubtful; see the notes after them.", "values": {"sites": {"K1": {"Vzz_1e21_V_per_m2": 1.94, "asymmetry": 0.98, "isotope": "39K", "quadrupole_coupling_size_MHz": 2.83, "highest_NQR_line_MHz": 1.63}, "K2": {"Vzz_1e21_V_per_m2": -2.17, "asymmetry": 0.39, "isotope": "39K", "quadrupole_coupling_size_MHz": 3.16, "highest_NQR_line_MHz": 1.62}, "K3": {"Vzz_1e21_V_per_m2": -2.5, "asymmetry": 0.09, "isotope": "39K", "quadrupole_coupling_size_MHz": 3.64, "highest_NQR_line_MHz": 1.82}, "Bi": {"Vzz_1e21_V_per_m2": -27.1, "asymmetry": 0.13, "Vzz_axis": "at 40° to its shortest bond (to O)", "isotope": "209Bi", "quadrupole_coupling_size_MHz": 276, "highest_NQR_line_MHz": 46.0}, "V1": {"Vzz_1e21_V_per_m2": 2.21, "asymmetry": 0.28, "isotope": "51V", "quadrupole_coupling_size_MHz": 2.78, "highest_NQR_line_MHz": 0.591}, "V2": {"Vzz_1e21_V_per_m2": 0.93, "asymmetry": 0.41, "isotope": "51V", "quadrupole_coupling_size_MHz": 1.17, "highest_NQR_line_MHz": 0.247}, "O1": {"Vzz_1e21_V_per_m2": 4.86, "asymmetry": 0.41, "isotope": "17O", "quadrupole_coupling_size_MHz": 3.01, "highest_NQR_line_MHz": 0.876}, "O2": {"Vzz_1e21_V_per_m2": -2.6, "asymmetry": 0.77, "isotope": "17O", "quadrupole_coupling_size_MHz": 1.61, "highest_NQR_line_MHz": 0.443}, "O3": {"Vzz_1e21_V_per_m2": -0.71, "asymmetry": 0.6, "isotope": "17O", "quadrupole_coupling_size_MHz": 0.438, "highest_NQR_line_MHz": 0.124}, "O4": {"Vzz_1e21_V_per_m2": -1.19, "asymmetry": 0.87, "isotope": "17O", "quadrupole_coupling_size_MHz": 0.737, "highest_NQR_line_MHz": 0.199}, "O5": {"Vzz_1e21_V_per_m2": 3.63, "asymmetry": 0.75, "isotope": "17O", "quadrupole_coupling_size_MHz": 2.25, "highest_NQR_line_MHz": 0.62}, "O6": {"Vzz_1e21_V_per_m2": -5.07, "asymmetry": 0.72, "isotope": "17O", "quadrupole_coupling_size_MHz": 3.14, "highest_NQR_line_MHz": 0.869}}}, "structure": {"cell": {"a": 13.949, "b": 13.833, "c": 7.123, "beta": 113.09}, "sites": [["K", "4a", 0, 0, 0], ["K", "4e", 0, 0.2258, 0.25], ["K", "4e", 0, 0.4837, 0.25], ["Bi", "8f", 0.2345, 0.3544, 0.154], ["V", "4e", 0, 0.7441, 0.25], ["V", "8f", 0.241, 0.3891, 0.6372], ["O", "8f", 0.0709, 0.3313, 0.9531], ["O", "8f", 0.0746, 0.184, 0.6712], ["O", "8f", 0.1473, 0.0635, 0.3554], ["O", "8f", 0.1652, 0.4804, 0.6581], ["O", "8f", 0.1761, 0.3348, 0.4015], ["O", "8f", 0.2346, 0.1918, 0.156]], "relaxed_in": "r²SCAN", "starting_structure": "a measured one from the Crystallography Open Database"}, "ground_state": {"method": "r²SCAN", "program": "dft", "energy_above_hull_meV_per_atom": 0, "magnetic_order": "none"}, "notes_on_the_results": {"notes": ["Among the atoms of Bi, Vzz lies along 2 different directions.", "By Löwdin's projections, Bi's p orbital along the axis of Vzz holds 0.57 electrons, and the two across it 0.49 each on average. These counts move charge from anions to cations, so they compare only between sites with like neighbours, and to about 0.03 electron. In our tests an imbalance of under 0.2 electron followed the gradient poorly.", "Where the asymmetry is near 1, Vzz's sign and axis say little.", "The remaining notes are on the crystal's structure and ground state.", "The ground state's band edges weren't searched for again with spin–orbit coupling, so its gap with that may be too wide.", "Without spin–orbit coupling, a wide gap in r²SCAN of an oxide of Bi is typically within about 10% of the measured edge of absorption."]}, "run_times": {"this_property": ["r²SCAN single point with electric field gradients (40 atoms, 75 k-points, 800 eV cutoff): 56 s on 16 vCPUs (AMD EPYC).", "r²SCAN single point (40 atoms, 75 k-points): 26 s on 16 vCPUs (AMD EPYC).", "Together these used 22 vCPU-minutes."]}}